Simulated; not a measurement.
{"formula": "BaCa2Zn2Sn2", "space_group": "R-3m", "property": "Mössbauer parameters", "of": {"nucleus": "119Sn"}, "method": {"name": "r²SCAN", "program": "dft", "known_error": "In our tests its isomer shifts missed 27 measured ones by 0.12 mm/s on average, and its splittings were typically a quarter off, and too large for tin(II)."}, "notes": ["The parameters are for atoms at rest. Velocities are for the γ ray of 23.87 keV. The splitting has the sign of eQVzz, for the excited level's tabulated quadrupole moment Q of −132 mb (Stone, IAEA, INDC(NDS)-0833, 2021).", "The isomer shift is against CaSnO₃ or SnO₂, from the density at the nucleus by a straight line that is fitted to the measured shifts of 27 sites. How well it ranks similar crystals hasn't been tested.", "Spin–orbit coupling is left out, which can move the gradients at and beside Sn. In our tests it moved some heavy elements' by next to nothing, and Bi's in Bi₂Se₃ by over half."], "structure": {"cell": {"a": 4.881, "c": 28.927}, "sites": [["Ba", "3a", 0, 0, 0], ["Ca", "6c", 0, 0, 0.1376], ["Zn", "6c", 0, 0, 0.4462], ["Sn", "6c", 0, 0, 0.2521]], "relaxed_in": "r²SCAN", "starting_structure": "a calculated one from the Alexandria database"}, "values": {"sites": {"Sn": {"isomer_shift_mm_per_s": 1.92, "quadrupole_splitting_mm_per_s": 1.02, "Vzz_1e21_V_per_m2": -12.3, "asymmetry": 0, "Vzz_axis": "along c (towards a neighbouring Ca)"}}}, "ground_state": {"method": "r²SCAN", "program": "dft", "energy_above_hull_meV_per_atom": 99, "magnetic_order": "none"}, "notes_on_the_results": {"notes": ["By Löwdin's projections, Sn's valence shell holds 1.49 s and 3.56 p electrons, of which the p orbital along the axis of Vzz holds 1.24 electrons, and the two across it 1.16 each on average. These counts move charge from anions to cations, so they compare only between sites with like neighbours, and to about 0.03 electron. In our tests an imbalance of under 0.2 electron followed the gradient poorly. In a few test crystals an s electron was worth about +3.6 mm/s of shift, and a p electron −0.4."]}, "run_times": {"this_property": ["r²SCAN single point with electric field gradients, 2 runs (7 atoms): 7 s (1,323 k-points) and 14 s (2,646 k-points) on 16 vCPUs (AMD EPYC).", "r²SCAN single point (7 atoms, 500 k-points): 17 s on 4 vCPUs (AMD EPYC).", "Together these used 6.7 vCPU-minutes."]}}